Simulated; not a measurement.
{"formula": "K2NpI6", "space_group": "R-3", "property": "Mössbauer parameters", "of": {"nucleus": "237Np"}, "method": {"name": "r²SCAN+rVV10", "program": "dft", "known_error": "In our tests its isomer shifts missed 6 measured ones by 6 mm/s on average, of a range of 92."}, "notes": ["The parameters are for atoms at rest. They are calculated with harder PAW data than usual. Velocities are for the γ ray of 59.54 keV. The coupling is eQVzz, for the ground level's tabulated quadrupole moment Q of +3886 mb (Stone, IAEA, INDC(NDS)-0833, 2021).", "The isomer shift is against NpAl₂, from the density at the nucleus by a straight line that is fitted to the measured shifts of 6 sites. So few sites, of which only one is in a metal, make the known error itself unsure. The one of Np(VI) was missed by 16 mm/s when it was left out of the fit. We haven't compared this nucleus's calculated couplings with measured ones.", "Spin–orbit coupling is left out, which can move the gradients at and beside Np and I. In our tests it moved some heavy elements' by next to nothing, and Bi's in Bi₂Se₃ by over half.", "The gradients are those of the magnetic state, whose order, uneven filling of the orbitals or slight distortion can give a site a gradient or an asymmetry that the structure's symmetry forbids.", "The remaining notes are on the crystal's structure and ground state.", "A partly filled 5f shell has several states in r²SCAN, and a calculation can end in one that is up to 0.1 eV per atom above the lowest, with another gap and another ranking of the magnetic orders.", "The ground state's moments on neptunium are the spins alone, without the orbital moments that spin–orbit coupling brings. The real moments on neptunium, and their order, may be quite different, or they may vanish.", "r²SCAN puts the filled 5f levels of neptunium too high and the empty ones too low, so the real gap may be much wider than r²SCAN's, as it was by 1.5 to 2 eV in our tests of three dioxides.", "With spin–orbit coupling a gap in r²SCAN+rVV10 is usually too narrow, so it needn't be nearer the real one than the gap without.", "r²SCAN+rVV10 can choose the wrong magnetic order, or give one to a crystal that really has none."], "caution": "The crystal's structure or ground state is in some doubt; see the notes after the results.", "structure": {"cell": {"a": 8.281, "c": 19.811}, "sites": [["K", "6c", 0, 0, 0.2842], ["Np", "3a", 0, 0, 0], ["I", "18f", 0.0774, 0.3285, 0.0862]], "relaxed_in": "r²SCAN+rVV10", "starting_structure": "a calculated one, made by putting other elements into a structure from the Materials Project or the Crystallography Open Database and relaxing it with the learned potential PET-OMat"}, "values": {"sites": {"Np": {"isomer_shift_mm_per_s": 1, "quadrupole_coupling_mm_per_s": null}}}, "ground_state": {"method": "r²SCAN+rVV10", "program": "dft", "energy_above_hull_meV_per_atom": 22, "magnetic_order": "antiferromagnetic"}, "notes_on_the_results": {"notes": ["At Np the calculation gives a quadrupole coupling eQVzz of +6.43 mm/s, from Vzz = +3.29 along c and η = 0, with Vzz in 10²¹ V/m².", "No quadrupole coupling is given as a value, since the f shell may be partly filled, and this calculation can't be relied on for which of its orbitals are filled.", "No hyperfine field is given, since at Np it usually comes mostly from the 5f electrons' orbital moment, which needs spin–orbit coupling.", "The remaining notes are on the crystal's structure and ground state.", "The crystal's relaxation moved far from the starting structure.", "The crystal lies 22 meV per atom above another structure of this formula, one from Alexandria in space group P2_1/c.", "The spins lie 8.2 Å or more apart and hardly couple, so they would be paramagnetic at all but the lowest temperatures.", "The ground state's band edges weren't searched for again with spin–orbit coupling, so its gap with that may be too wide."]}, "run_times": {"this_property": ["r²SCAN+rVV10 single point with electric field gradients (18 atoms, 64 k-points, spin-polarised, 800 eV cutoff): 21 min on 32 vCPUs (Intel Xeon)."]}}